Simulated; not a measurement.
{"formula": "La2FeSi2", "space_group": "C2/m", "property": "magnetic moments under pressure", "method": {"name": "r²SCAN, from cells of slightly less and more volume with the shape and atoms relaxed, at 0 K", "program": "dft", "known_error": "In our tests of r²SCAN on three strongly magnetic metals, the net moment's fall with pressure was within 12% of the measured one in two of them, but three times too small in YFe₂, and in 29 crystals whose d ln m/d ln V was 1 or more, another meta-GGA found no magnetic order in half, and typically differed by a factor of two in the rest."}, "notes": ["The remaining notes are on the crystal's structure and ground state.", "r²SCAN puts the magnetic metals Cr, Fe and Co too low in energy beside many of their compounds, so one that has been made can seem unstable, most of all where that element is among its competing phases.", "A non-collinear magnetic order, of which none was calculated, may be lower.", "r²SCAN can give a metal moments that are too large, or that the real one lacks, and can choose the wrong order."], "caution": "The crystal's structure or ground state is in some doubt; see the notes after the results.", "structure": {"cell": {"a": 11.662, "b": 4.288, "c": 10.533, "beta": 119.45}, "sites": [["La", "4i", -0.0002, 0, 0.166], ["La", "4i", 0.1897, 0, 0.6006], ["Fe", "4i", 0.284, 0, 0.1329], ["Si", "4i", 0.3228, 0, 0.9279], ["Si", "4i", 0.4943, 0, 0.3755]], "relaxed_in": "r²SCAN", "starting_structure": "a calculated one from the Alexandria database"}, "values": {"log_moment_slope_with_log_volume": 0.78, "hydrostatic_bulk_modulus_GPa": 62.2}, "ground_state": {"method": "r²SCAN", "program": "dft", "energy_above_hull_meV_per_atom": 69, "magnetic_order": "antiferromagnetic"}, "notes_on_the_results": {"notes": ["With 2% less and more volume (steps of 0.02 in ln V), and the shape and atoms relaxed, in the same magnetic order, the pressure changes by +1.29 and −1.20 GPa, which is a bulk modulus of 62.2 GPa. Each 1% of volume changes a by 0.46%, b by 0.25% and c by 0.30%, and the angles too.", "The integral of the spin density's size, which is 0.74 μB per atom, changes by −1.67% when squeezed and by +1.46% when stretched, so d ln m/d ln V is 0.78.", "The remaining notes are on the crystal's structure and ground state.", "In its magnetic order, a distortion strains the crystal by up to 0.2% and shifts atoms by up to 0.03 Å, which is averaged out in the structure that is given."]}, "run_times": {"this_property": ["r²SCAN relaxation in a fixed cell, 9 runs (20 atoms, 210 k-points, spin-polarised): from 1.9 min (1 step) to 4.8 min (5 steps) on 16 vCPUs, summing to 28 min."]}}